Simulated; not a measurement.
{"formula": "Fe2SiP", "space_group": "Pmc2_1", "property": "orbital make-up of the electronic states", "method": {"name": "r²SCAN, with Löwdin's projections of the states", "program": "our DFT code", "known_error": "In our tests on 61 crystals, our DFT code and VASP agreed within 0.05 eV on a centre and 1 point on a share nine times in ten, but another choice of orbitals often changes a share by 10 to 60% of itself, and typically moves a centre by 0.1 eV, or by 0.3 for an early metal's d and 0.7 for a metal's p."}, "notes": ["Our DFT code projects the states on free atoms' orbitals, made orthogonal by Löwdin's method, and our own script averages over energy, so counts and shares are approximate.", "A shell's centre is the mean energy of the middle 80% of its filled states, over all its element's atoms, and its marks are the means around their 10% and 90% points. Its count includes its share of the bonds, so a formally empty shell has one too.", "Energies are from the Fermi level, and states are counted down to −12 eV, or −17 for Si 3p and P 3p. A shell may have gaps between its marks, so its centre is a mean and needn't be a level. Weight in a distant band can pull a mark far out, and the centre too.", "Densities of states are of both spins, and are converged to about 5%, except beside narrow peaks and in dips. Those at the Fermi level are averaged over about 0.1 eV, so beside a steep edge they take in its tail.", "The rest of the states lies in shells that aren't named, such as most elements' outer s, or in no orbital, as between the atoms. Most metals' empty p shells aren't projected on, so their neighbours' counts and shares take in part of that weight.", "The remaining notes are on the crystal's structure and ground state.", "r²SCAN puts the magnetic metals Cr, Fe and Co too low in energy beside many of their compounds, so one that has been made can seem unstable, most of all where that element is among its competing phases.", "r²SCAN can give a metal moments that are too large, or that the real one lacks, and can choose the wrong order."], "structure": {"cell": {"a": 3.092, "b": 5.769, "c": 5.225}, "sites": [["Fe", "2a", 0, 0.053, 0], ["Fe", "2b", 0.5, 0.4363, 0.01], ["Si", "2a", 0, 0.3225, 0.3242], ["P", "2b", 0.5, 0.1849, 0.6882]], "relaxed_in": "r²SCAN", "starting_structure": "a calculated one from the Materials Project"}, "values": {"filled_shells": {"Fe 3d": {"electrons_per_atom": 7.0, "centre_eV": -2.34, "lower_mark_eV": -4.9, "upper_mark_eV": -0.7}, "Si 3p": {"electrons_per_atom": 2.8, "centre_eV": -4.2, "lower_mark_eV": -9.4, "upper_mark_eV": -1.5}, "P 3p": {"electrons_per_atom": 3.6, "centre_eV": -5.02, "lower_mark_eV": -8.5, "upper_mark_eV": -2.2}}, "states_at_the_fermi_level_per_eV_per_atom": 0.42, "mean_states_per_eV_per_atom_in_ranges_from_the_fermi_level": {"−1.5 to 0 eV": 0.87, "−0.3 to 0 eV": 0.57, "0 to 0.3 eV": 0.36, "0 to 1.5 eV": 0.48}, "shares_at_the_fermi_level_percent": {"Fe 3d": 85, "Si 3p": 5, "P 3p": 5, "the rest": 6}, "states_at_the_fermi_level_per_eV_per_atom_of_its_element": {"Fe 3d": 0.72, "Si 3p": 0.086, "P 3p": 0.078}}, "ground_state": {"method": "r²SCAN", "program": "our DFT code", "energy_above_hull_meV_per_atom": 55, "magnetic_order": "antiferromagnetic"}, "notes_on_the_results": {"notes": ["Within 1.5 eV of the Fermi level the density of states, per eV and atom and averaged over about 0.1 eV, is highest (1.33) at −1.25 eV. Within 1.5 eV of the Fermi level it is lowest (0.30) at +0.70 eV."]}, "run_times": {"this_property": ["Our DFT code, r²SCAN single point with density of states (16 atoms, 231 k-points, 1,638-point k-mesh for the density of states, spin-polarised): 2.6 min on 16 vCPUs (AMD EPYC)."]}}